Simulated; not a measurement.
{"formula": "CaH2", "space_group": "Pnma", "property": "lattice thermal conductivity", "of": {"temperature_K": 600}, "method": {"name": "the phonons' Boltzmann equation with three-phonon, four-phonon and isotope scattering, and wave-like tunnelling between branches, on forces from r²SCAN", "program": "Our DFT code, phono3py 4.13 and FourPhonon 1.3, with our own scripts for the force constants", "known_error": "In our test of r²SCAN near 300 K on 7 crystals with such strongly damped phonons, it was typically a factor of 1.4 from the measured value, and mostly too low. None of those was a metal or a magnet, or held hydrogen."}, "notes": ["The conductivity is a mean over directions, for the perfect lattice as it is at 0 K, whether or not that survives to this temperature.", "The force constants were fitted to the forces in 118 randomly displaced supercells, with Born charges found by perturbation theory in our DFT code with r²SCAN.", "The strongest bonds set the cubic forces' share, which says little of a loosely held atom.", "The carriers' medians are weighted by the heat that each mode carries, and that of the free path needn't be the product of the other two. These medians follow whichever modes still carry the heat, so more scattering can raise them.", "Branches are counted from the lowest at each wavevector.", "The phonons' mesh has 637 wavevectors, and a listed mode's share of the heat is that of all its equivalent wavevectors together. The modes nearest Γ also stand for the longer waves that the mesh misses, so their shares, and those of the lowest frequencies, depend on the mesh. The four-phonon rates are sampled at random, so the lifetime and share of a mode that is scattered mostly that way can be far off.", "Tunnelling between branches is in the conductivity, and is left out of the shares of the heat and of the medians.", "The grains' walls are taken to scatter every phonon. The values by axis within one grain have the bulk crystal's tunnelling.", "Hydrogen's zero-point motion is large, and its effect on the force constants is left out. In our test, r²SCAN gave LiH 1.5 times its measured conductivity, and NaH 3 times a pressed pellet's.", "Wavevectors q are in the reciprocal axes of the conventional cell.", "The remaining notes are on the crystal's structure and ground state.", "The gap in r²SCAN is typically 20 to 30% too narrow, by our tests."], "caution": "Some of these results are doubtful; see the notes after them.", "structure": {"cell": {"a": 5.888, "b": 3.555, "c": 6.759}, "sites": [["Ca", "4c", 0.2392, 0.25, 0.1111], ["H", "4c", 0.3557, 0.25, 0.4278], ["H", "4c", 0.4737, 0.25, 0.8238]], "relaxed_in": "r²SCAN", "starting_structure": "a measured one from the Crystallography Open Database"}, "values": {"conductivity_W_per_m_K": 5.0, "conductivity_by_axis_W_per_m_K": {"a": 5.0, "b": 5.3, "c": 4.8}, "isotopically_pure_conductivity_W_per_m_K": 5.1, "conductivity_in_100_nm_grains_W_per_m_K": 4.4, "conductivity_by_axis_within_one_100_nm_grain_W_per_m_K": {"a": 4.2, "b": 4.7, "c": 4.2}, "frequency_below_which_heat_is_carried_in_100_nm_grains_cm-1": {"50%": 129, "90%": 226}, "percent_of_heat_by_the_lowest_three_branches_in_100_nm_grains": 53, "lattice_thermal_diffusivity_mm2_per_s": 1.8, "isochoric_heat_capacity_MJ_per_m3_K": 2.78, "heat_carriers": {"median_free_path_nm": 7.6, "median_speed_km_per_s": 3.3, "median_lifetime_ps": 2.4, "percent_of_heat_capacity_that_carries_half_the_heat": 3.0}, "frequency_below_which_heat_is_carried_cm-1": {"50%": 117, "90%": 219}, "percent_of_heat_by_frequency_cm-1": {"0 to 50": 10, "50 to 75": 21, "75 to 100": 10, "100 to 125": 14, "125 to 150": 10, "150 to 175": 9, "175 to 200": 9, "200 to 225": 9, "225 to 250": 5, "over 250": 4}, "percent_of_heat_by_branch": {"1": 16, "2": 20, "3": 23, "4": 5, "5": 4, "6": 4, "7 to 36": 28}, "modes_that_carry_the_most_heat": [{"branch": 3, "at": "q = (1/7, 0, 0)", "equivalent_wavevectors": 2, "frequency_cm-1": 55, "speed_km_per_s": 6.7, "lifetime_ps": 14, "percent_of_heat": 2.6}, {"branch": 3, "at": "q = (0, 0, 1/7)", "equivalent_wavevectors": 2, "frequency_cm-1": 50, "speed_km_per_s": 7.0, "lifetime_ps": 15, "percent_of_heat": 2.6}, {"branch": 3, "at": "q = (1/7, 0, 1/7)", "equivalent_wavevectors": 4, "frequency_cm-1": 74, "speed_km_per_s": 6.7, "lifetime_ps": 7.2, "percent_of_heat": 2.2}, {"branch": 3, "at": "q = (0, 1/13, 0)", "equivalent_wavevectors": 2, "frequency_cm-1": 50, "speed_km_per_s": 6.8, "lifetime_ps": 11, "percent_of_heat": 1.8}, {"branch": 2, "at": "q = (1/7, 1/13, 0)", "equivalent_wavevectors": 4, "frequency_cm-1": 47, "speed_km_per_s": 4.1, "lifetime_ps": 13, "percent_of_heat": 1.6}, {"branch": 3, "at": "q = (1/7, 1/13, 1/7)", "equivalent_wavevectors": 8, "frequency_cm-1": 87, "speed_km_per_s": 6.2, "lifetime_ps": 3.3, "percent_of_heat": 1.5}, {"branch": 3, "at": "q = (1/7, 1/13, 0)", "equivalent_wavevectors": 4, "frequency_cm-1": 73, "speed_km_per_s": 6.5, "lifetime_ps": 5.2, "percent_of_heat": 1.5}, {"branch": 2, "at": "q = (1/7, 0, 1/7)", "equivalent_wavevectors": 4, "frequency_cm-1": 46, "speed_km_per_s": 4.2, "lifetime_ps": 12, "percent_of_heat": 1.4}], "heat_capacity_weighted_anharmonic_linewidth_percent_of_frequency": 6.1, "cubic_forces_at_classical_thermal_displacements_percent_of_harmonic": 27, "four_phonon_percent_of_heat_carrying_phonons_scattering": 19, "tunnelling_percent_of_conductivity": 12}, "ground_state": {"method": "r²SCAN", "program": "our DFT code", "energy_above_hull_meV_per_atom": 0, "magnetic_order": "none"}, "notes_on_the_results": {"notes": ["The conductivity would be 25% higher without four-phonon scattering, and 2% lower in the relaxation-time approximation.", "Our own correction for the longest sound waves, which phono3py's mesh samples poorly, gives 9% of the conductivity.", "Tunnelling isn't calculated again for the mean values without four-phonon scattering, with one isotope of each element and in grains, but is held at 0.58 W/(m K).", "By the fitted force constants, the lowest optical mode at Γ is 123 cm⁻¹, moving the atoms mostly along b, with 98% of its kinetic energy on Ca; and the lowest mode of the waves that double the cell, at q = (0, 0, 1/2), is 87 cm⁻¹, moving the atoms mostly along b, with 97% of its kinetic energy on Ca.", "At 600 K its phonons are strongly damped. Heat then also shifts their frequencies, which is left out, and can change the value by a third or more.", "A separate calculation of its harmonic spectrum, by frozen waves, found no imaginary mode at its own wavevectors.", "The remaining notes are on the crystal's structure and ground state.", "Only estimates put some other structures of this formula higher, so one may still be lower. They rest partly on a stored DFT result in VASP's r²SCAN, shifted by a fit to the scale of our DFT code's r²SCAN, and partly on a structure that a learned potential relaxed, and DFT didn't."]}, "run_times": {"this_property": ["Drawing of randomly displaced supercells: 2 s on 4 vCPUs (Intel Xeon).", "Our DFT code, r²SCAN single point, 90 runs: from 6 s (48 atoms, 12 k-points) to 18 s (60 atoms, 3×3×3 k-mesh) on 16 vCPUs, summing to 15 min.", "Our DFT code, r²SCAN single point, 32 runs: from 13 s to 19 s (both of those: 36 atoms, 18 k-points) on 4 vCPUs (AMD EPYC), summing to 8.2 min.", "Our DFT code, r²SCAN DFPT permittivity and Born charges with their ground state (12 atoms, 60 k-points, further k-points of its own for the field's response): 8 s on 16 vCPUs (AMD EPYC).", "phono3py and FourPhonon, phonon Boltzmann transport with three-phonon scattering and randomly sampled four-phonon processes, after a fit of force constants to given forces (12 atoms, 637 three-phonon q-points): 2.2 min on 16 vCPUs (Intel Xeon).", "Together these used 5.2 vCPU-hours."]}}